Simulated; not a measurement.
{"material": "amorphous SiO₂/largely crystalline HfO₂ with an oxide layer of 50% Ga and 50% V", "family": "dipole layers between amorphous silica and largely crystalline hafnia", "design": {"dopant": "V", "codopant": "Ga", "share": 50}, "added_cations_1e14_per_cm2": {"Ga": 3.63, "V": 3.63}, "method": "Learned potentials made this structure. NEP89 quenched the two films, and PET-MAD relaxed them, and then, with every mass set to 25 u, melted the middle of the stack at 5000 K, held it at 3200 K for 4.5 ps, cooled it to 1400 K in 9 ps and then to 100 K, and relaxed it. r²SCAN at 500 eV (PAW, Γ point, dipole correction) then relaxed it for up to 12 steps, towards 0.12 eV/Å. Atoms tagged 0 stayed where the potentials put them, and those tagged 2 moved as one body. The undoped stacks' and crystalline oxides' values were calculated beforehand in the DFT code, with the same PAW files. A threshold shift is the vacuum step of a blank, which is the same stack with a layer of HfO₂, less this stack's.", "check_against_measurements": "This method missed its check: for six elements, differences between mean shifts were 0.32 V off, where 0.25 was allowed and predicting no change gives 0.44. That supports a large change's direction, and not its size. The other quantities are unchecked. No measured shift was compared for Ga. No measured shift was compared for V.", "limits": "There is no silicon channel, gate metal or fixed charge, and the layer was put at the interface by hand. The potentials have no explicit long-range electrostatics. PET-MAD's energies favour large dipoles more than r²SCAN's do, so it probably exaggerates differences between layers. The slab's free faces can set its gap. The melt's height is fixed by an assumed volume for each oxide, which the added thickness mostly repeats.", "note": "This is one small glass. Its step scatters from glass to glass by 0.6 to 1.2 V, depending on the layer, so only the mean of many is a prediction. A state's shares are as the DFT code divides it among the atoms, and another division would give other shares.", "zero_of_the_shifts": "The blank only adds HfO₂ to HfO₂, which should shift nothing, yet its vacuum step lies 0.26 ± 0.05 V from that of the stack with no layer, for an unknown cause. So the zero of these shifts is unsure by about that much, and those from the blank were mostly more negative than the measured ones. This layer's mean shift is negative from the blank and positive from the stack with no layer, so the calculation doesn't show which way it moves a threshold.", "threshold_shift_of_all_cells_V": {"mean": -0.063, "standard_error": 0.073, "cells": 124, "mean_from_the_stack_with_no_layer": 0.216}, "r2SCAN": {"vacuum_step_hafnia_less_silica_eV": -1.085, "slab_gap_eV": 2.067, "highest_filled_state_shares": {"O": 0.96, "Si": 0.0, "Hf": 0.04, "V": 0.0, "Ga": 0.0}, "lowest_empty_state_shares": {"O": 0.26, "Si": 0.01, "Hf": 0.01, "V": 0.71, "Ga": 0.01}, "threshold_shift_V": 0.538, "largest_force_left_eV_per_angstrom": 0.111, "dopants": {"Ga": {"effective_coordination_number": 3.8, "oxygen_bond_angstrom": 1.838, "share_of_its_oxygens_on_Si": 0.29, "share_of_its_oxygens_on_Hf": 0.5}, "V": {"effective_coordination_number": 3.91, "oxygen_bond_angstrom": 1.708, "share_of_its_oxygens_on_Si": 0.2, "share_of_its_oxygens_on_Hf": 0.6}}, "Si_O_Si_bridges": 42, "oxygens_on_one_Si": 12, "O_O_bonds": 0}, "structure_from_the_learned_potentials": {"cell_angstrom": [10.5, 10.5, 29.0], "elements": "O O Si Si O O O O O Si O O O Si Si Si O O Si O Si O O Si O Si O Si O O O O O O O Si Si O Si O Si Si Si O O O Si Si O Si O O O O Si O O Si O O O O O O Si O O O O O Si O Hf O O O O Hf Hf Hf O O O O O Hf O Hf O Hf O O O O Hf Hf O O Hf O O O Hf Hf Hf O O O O Hf O O Hf O O Hf Hf O O O O O O O O Hf O Hf O O O O Hf O O O Hf Hf O Hf O O Hf O O O V O V V O Ga O Ga O V O O O Ga O O O O O Ga O O", "tags": "010111000101001111101011001110110110000000100001010000011011101101010011221212221111212121112222121211121222112221121122122111121112122122211212111111111111111111111111", "positions_angstrom": [[4.548, 9.423, 6.091], [9.865, 3.504, 9.134], [1.286, 8.733, 8.7], [0.518, 2.441, 9.566], [3.212, 5.181, 11.268], [3.761, 1.011, 10.551], [8.358, 1.677, 8.261], [8.595, 7.397, 7.554], [8.01, 4.345, 7.366], [5.204, 6.949, 9.694], [7.079, 8.586, 5.601], [10.44, 1.32, 10.586], [4.397, 6.359, 8.478], [4.321, 5.8, 6.981], [4.639, 8.51, 11.955], [3.534, 0.77, 12.122], [8.308, 8.914, 10.086], [8.357, 8.332, 12.775], [10.412, 6.593, 10.234], [0.946, 1.65, 8.243], [8.095, 7.588, 9.099], [2.76, 8.645, 8.012], [5.987, 1.321, 9.499], [4.752, 4.66, 11.329], [8.089, 6.135, 5.375], [7.242, 4.876, 6.022], [9.904, 2.193, 13.309], [4.514, 2.024, 9.552], [6.135, 9.076, 11.782], [6.336, 0.711, 5.119], [4.402, 7.363, 13.078], [0.652, 5.233, 10.567], [6.229, 2.314, 7.158], [4.245, 7.987, 10.479], [1.492, 3.942, 12.756], [0.662, 1.818, 6.632], [0.393, 9.435, 6.025], [3.767, 2.085, 8.093], [6.037, 2.273, 5.561], [2.039, 2.406, 6.056], [8.977, 3.139, 7.83], [6.831, 1.205, 8.159], [0.811, 0.144, 11.254], [0.237, 0.528, 5.726], [6.647, 10.227, 7.538], [4.456, 2.57, 5.42], [3.451, 2.866, 6.675], [7.734, 9.23, 11.598], [1.895, 8.942, 5.583], [1.806, 4.386, 11.263], [9.952, 2.892, 6.547], [6.951, 3.549, 5.049], [3.434, 4.455, 6.958], [9.718, 8.455, 5.432], [8.378, 7.651, 5.967], [4.787, 3.43, 10.269], [1.834, 3.107, 10.227], [3.227, 8.516, 6.438], [0.076, 9.986, 12.502], [0.112, 7.5, 11.506], [1.905, 1.046, 12.235], [3.613, 6.975, 6.111], [5.698, 5.827, 10.738], [6.5, 7.569, 9.004], [6.135, 9.835, 6.04], [8.832, 6.374, 9.882], [0.512, 7.299, 8.876], [8.887, 10.002, 17.073], [0.296, 9.447, 7.638], [5.799, 5.492, 6.415], [9.808, 8.586, 16.765], [1.369, 9.636, 10.099], [1.427, 0.116, 22.421], [5.262, 8.87, 21.942], [1.278, 0.048, 20.243], [0.059, 0.12, 23.894], [0.788, 5.825, 17.893], [9.264, 1.866, 23.522], [1.426, 7.116, 22.42], [9.264, 8.864, 23.524], [3.603, 5.603, 17.99], [7.15, 2.351, 13.604], [1.543, 7.112, 13.616], [3.393, 8.755, 18.156], [5.307, 7.119, 23.9], [10.272, 8.246, 13.281], [8.119, 0.116, 23.95], [7.482, 7.007, 18.493], [2.539, 1.866, 22.138], [10.336, 8.862, 19.902], [6.296, 1.777, 18.485], [4.905, 3.25, 15.623], [0.06, 7.119, 23.895], [8.119, 3.617, 23.948], [4.012, 8.865, 23.525], [6.676, 7.116, 22.426], [3.744, 3.745, 20.172], [0.012, 5.372, 21.937], [4.799, 8.92, 16.516], [7.787, 1.866, 22.138], [9.612, 3.695, 17.41], [6.406, 10.396, 20.374], [4.711, 5.292, 16.396], [1.427, 3.616, 22.421], [4.93, 8.817, 19.875], [8.118, 7.115, 23.951], [5.308, 0.118, 23.899], [7.788, 5.367, 22.137], [3.923, 0.181, 19.817], [4.759, 2.094, 19.816], [7.79, 8.866, 22.138], [5.308, 3.618, 23.9], [4.011, 5.366, 23.526], [0.547, 8.63, 17.909], [3.514, 2.094, 18.066], [4.012, 1.865, 23.527], [7.539, 3.485, 18.283], [6.288, 7.011, 20.235], [0.012, 8.87, 21.938], [5.261, 5.371, 21.943], [3.772, 7.082, 20.044], [0.059, 3.618, 23.893], [2.866, 3.617, 23.948], [0.875, 1.239, 17.995], [8.036, 0.352, 11.843], [0.055, 1.682, 19.697], [6.34, 3.7, 20.165], [6.676, 0.115, 22.427], [5.47, 7.041, 16.061], [8.714, 7.424, 16.984], [8.633, 2.393, 19.514], [2.867, 0.116, 23.949], [4.885, 5.308, 19.853], [0.012, 1.871, 21.936], [2.54, 8.866, 22.134], [6.031, 8.601, 18.181], [9.263, 5.366, 23.523], [6.675, 3.617, 22.426], [5.26, 1.872, 21.942], [2.26, 7.074, 18.605], [1.199, 7.334, 20.24], [2.866, 7.116, 23.948], [2.566, 0.284, 18.261], [2.539, 5.366, 22.136], [8.718, 7.894, 19.651], [8.56, 0.228, 14.515], [3.074, 7.038, 14.233], [7.787, 2.049, 16.54], [10.238, 4.686, 18.581], [8.448, 1.363, 13.202], [0.58, 3.698, 19.762], [3.513, 2.02, 16.132], [6.281, 10.231, 15.924], [5.389, 2.918, 13.833], [1.983, 2.248, 15.224], [7.815, 0.446, 16.079], [8.596, 5.244, 19.045], [3.158, 8.2, 15.457], [3.665, 9.7, 12.436], [1.253, 2.417, 13.633], [10.348, 8.594, 15.281], [3.299, 5.516, 14.986], [3.621, 0.163, 16.455], [6.202, 5.115, 17.966], [5.27, 4.357, 12.806], [7.624, 0.783, 19.426], [4.28, 1.636, 13.212], [9.243, 0.057, 19.754]]}, "structure_after_r2SCAN": {"cell_angstrom": [10.5, 10.5, 29.0], "elements": "O O Si Si O O O O O Si O O O Si Si Si O O Si O Si O O Si O Si O Si O O O O O O O Si Si O Si O Si Si Si O O O Si Si O Si O O O O Si O O Si O O O O O O Si O O O O O Si O Hf O O O O Hf Hf Hf O O O O O Hf O Hf O Hf O O O O Hf Hf O O Hf O O O Hf Hf Hf O O O O Hf O O Hf O O Hf Hf O O O O O O O O Hf O Hf O O O O Hf O O O Hf Hf O Hf O O Hf O O O V O V V O Ga O Ga O V O O O Ga O O O O O Ga O O", "tags": "010111000101001111101011001110110110000000100001010000011011101101010011221212221111212121112222121211121222112221121122122111121112122122211212111111111111111111111111", "positions_angstrom": [[4.548, 9.423, 6.091], [9.858, 3.479, 9.151], [1.286, 8.733, 8.7], [0.486, 2.39, 9.586], [3.193, 5.063, 11.438], [3.735, 0.875, 10.495], [8.358, 1.677, 8.261], [8.595, 7.397, 7.554], [8.01, 4.345, 7.366], [5.207, 6.839, 9.734], [7.079, 8.586, 5.601], [10.394, 1.256, 10.593], [4.397, 6.359, 8.478], [4.321, 5.8, 6.981], [4.614, 8.399, 11.98], [3.491, 0.629, 12.064], [8.29, 8.867, 10.094], [8.32, 8.229, 12.759], [10.416, 6.55, 10.202], [0.946, 1.65, 8.243], [8.099, 7.541, 9.104], [2.76, 8.645, 8.012], [5.987, 1.312, 9.499], [4.732, 4.533, 11.398], [8.089, 6.135, 5.375], [7.242, 4.876, 6.022], [9.837, 2.047, 13.398], [4.486, 1.946, 9.553], [6.094, 9.006, 11.794], [6.336, 0.711, 5.119], [4.425, 7.254, 13.119], [0.693, 5.23, 10.599], [6.229, 2.314, 7.158], [4.224, 7.85, 10.518], [1.358, 3.816, 12.786], [0.662, 1.818, 6.632], [0.393, 9.435, 6.025], [3.767, 2.085, 8.093], [6.037, 2.273, 5.561], [2.039, 2.406, 6.056], [8.977, 3.139, 7.83], [6.831, 1.205, 8.159], [0.75, 0.07, 11.274], [0.237, 0.528, 5.726], [6.647, 10.227, 7.538], [4.456, 2.57, 5.42], [3.451, 2.866, 6.675], [7.694, 9.15, 11.605], [1.895, 8.942, 5.583], [1.765, 4.308, 11.329], [9.952, 2.892, 6.547], [6.951, 3.549, 5.049], [3.434, 4.455, 6.958], [9.718, 8.455, 5.432], [8.378, 7.651, 5.967], [4.697, 3.331, 10.318], [1.795, 3.049, 10.273], [3.227, 8.516, 6.438], [0.063, 9.899, 12.555], [0.037, 7.495, 11.454], [1.876, 0.962, 12.2], [3.613, 6.975, 6.111], [5.667, 5.688, 10.763], [6.508, 7.47, 9.073], [6.135, 9.835, 6.04], [8.847, 6.306, 9.844], [0.512, 7.299, 8.876], [8.636, 9.325, 16.932], [0.296, 9.447, 7.638], [5.799, 5.492, 6.415], [9.474, 7.876, 16.73], [1.342, 9.598, 10.111], [0.826, -0.43, 22.458], [4.661, 8.324, 21.978], [0.699, -0.503, 20.306], [-0.543, -0.426, 23.93], [0.394, 5.175, 18.056], [8.663, 1.32, 23.558], [0.825, 6.57, 22.456], [8.663, 8.318, 23.56], [3.189, 5.182, 17.948], [7.099, 2.154, 13.808], [1.54, 6.932, 13.426], [2.998, 8.267, 18.133], [4.706, 6.573, 23.937], [10.228, 8.108, 13.256], [7.518, -0.43, 23.986], [7.022, 6.479, 18.515], [1.938, 1.32, 22.174], [9.846, 8.322, 19.927], [5.809, 1.291, 18.537], [4.733, 2.892, 15.664], [-0.542, 6.573, 23.931], [7.517, 3.071, 23.985], [3.41, 8.319, 23.562], [6.074, 6.57, 22.463], [3.227, 3.26, 20.152], [-0.59, 4.826, 21.973], [4.583, 8.484, 16.551], [7.186, 1.32, 22.174], [9.211, 3.075, 17.661], [5.872, 9.885, 20.414], [4.388, 4.879, 16.436], [0.825, 3.07, 22.457], [4.432, 8.316, 19.898], [7.517, 6.569, 23.987], [4.706, -0.428, 23.935], [7.186, 4.821, 22.174], [3.398, -0.301, 19.82], [4.26, 1.616, 19.863], [7.188, 8.32, 22.174], [4.706, 3.072, 23.937], [3.41, 4.82, 23.563], [0.151, 7.969, 17.928], [3.127, 1.643, 18.046], [3.411, 1.319, 23.564], [7.117, 2.946, 18.411], [5.767, 6.489, 20.244], [-0.589, 8.325, 21.974], [4.66, 4.825, 21.979], [3.258, 6.586, 20.074], [-0.543, 3.072, 23.929], [2.265, 3.071, 23.985], [0.489, 0.712, 18.028], [7.986, 0.266, 11.897], [-0.451, 1.108, 19.698], [5.811, 3.18, 20.229], [6.075, -0.431, 22.463], [5.27, 6.584, 16.215], [8.347, 6.767, 17.023], [8.112, 1.854, 19.708], [2.266, -0.43, 23.985], [4.386, 4.812, 19.879], [-0.59, 1.325, 21.972], [1.939, 8.321, 22.17], [5.673, 8.196, 18.272], [8.662, 4.82, 23.559], [6.074, 3.071, 22.463], [4.659, 1.326, 21.979], [1.793, 6.585, 18.637], [0.687, 6.798, 20.268], [2.265, 6.57, 23.984], [2.21, -0.193, 18.18], [1.938, 4.821, 22.172], [8.228, 7.343, 19.704], [8.526, -0.03, 14.526], [3.022, 6.75, 14.127], [7.518, 1.367, 16.766], [9.81, 4.124, 18.811], [8.396, 1.203, 13.307], [0.136, 3.103, 19.989], [3.369, 1.601, 16.158], [6.108, 9.639, 15.785], [5.322, 2.717, 13.875], [1.9, 1.896, 15.185], [7.626, -0.12, 16.039], [8.155, 4.708, 19.176], [2.987, 7.829, 15.419], [3.585, 9.562, 12.403], [1.202, 2.254, 13.62], [10.105, 7.859, 15.276], [3.193, 5.189, 14.827], [3.447, -0.256, 16.468], [5.794, 4.594, 18.042], [5.302, 4.166, 12.842], [7.099, 0.254, 19.457], [4.267, 1.465, 13.149], [8.733, -0.51, 19.508]]}, "run_times": ["melt and quench of 2 cells with the learned potential PET-MAD, 64 runs (168 atoms): 2,579 to 6,578 s each on 4 vCPUs (AMD EPYC, Intel Xeon).", "r²SCAN relaxation, 128 runs (168 atoms): 126 to 1,663 s each on 16 vCPUs (AMD EPYC, Intel Xeon).", "HSE06 single point, 4 runs (168 atoms): 616 to 1,709 s each on 16 vCPUs (AMD EPYC, Intel Xeon)."]}